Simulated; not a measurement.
{"formula": "In2O3", "crystal": "In2O3", "space_group": "Ia-3", "property": "how much a point defect lowers the lattice thermal conductivity", "of": {"defect": "Au on In's site", "site": "8a (0, 0, 0)", "charge": 0, "unpaired_electrons": 0, "guest's_distance_from_that_site_in_r²SCAN_Å": 0.0, "masses_amu": {"Au": 197.0, "In": 114.8}, "1e20_per_cm3_as_percent_of_the_atoms": 0.13}, "series": ["Defects on In's site in In2O3, at a charge of 0, as scatterers of heat", "Au on In's site in In2O3, at each charge, as a scatterer of heat", "Au on In's site in different crystals, at a charge of 0, as a scatterer of heat"], "method": {"programs": "VASP 6.6.1 for the forces, phono3py 4.13 for three-phonon scattering and the Boltzmann equation, FourPhonon 1.3 for four-phonon scattering, and our own scripts for the sum over the three lowest branches, isotope scattering (by Tamura's formula), relaxations, force constants and T-matrix", "steps": ["The defect's spin and starting structure were taken from a separate search of ours in VASP, among several structures.", "It was relaxed in r²SCAN in supercells of 80 and 160 sites, and from r²SCAN's structure in HSE06 and in PBEsol in 80, each at that method's own lattice constants. Its distances and stretching constants are given for the large supercell in r²SCAN, and for the small one in the other two.", "In each of those, force constants were calculated for the guest and its first neighbours, and for any far-moved or spin-bearing atoms and their neighbours, by moves of ±0.02 Å, with symmetry used for equivalent atoms. In r²SCAN's small supercell that was done for the nearest 15 atoms, out to about the second neighbours, and every method takes the outer ones' part from there. HSE06 and PBEsol take the change from the small supercell to the large one from r²SCAN. Further out, to about 9 Å, the change in the force constants comes from the defect's strain and the pure crystal's third-order constants.", "Each phonon's rate of scattering is the T-matrix's, which holds to all orders for one defect in an endless crystal (after Mingo and others, 2010). It's averaged over the defect's orientations, multiplied by the concentration, and added to the phonon's other rates. A rate that is given for a frequency is a weighted mean over the phonons within about 12% of it, each scaled to it as the fourth power (or within about 20% and as the square, for the pure crystal's). So near a sharp resonance it can be far from the rate at that very frequency. Mass and bonds interfere, so their separate parts don't add up to the whole. A resonance here is a frequency at which one scattering channel's phase shift rises through an odd multiple of π/2, where that channel scatters as strongly as it can. It may be sharp or very broad, and is counted only if the shift goes on by at least 0.1π before it falls back. The shifts are found with the crystal's spectrum smoothed over about 0.2% of its highest frequency, so a resonance that needs a sharper feature of that spectrum, such as a flat band's edge, isn't counted. In 200 tests on coarser grids of frequencies and wavevectors, 96% gave the same result within 3%. In the others the lowest resonance moved by up to 60%, or was found on only one grid.", "The pure crystal was relaxed in each method, at 0 K and with no thermal expansion. HSE06's was relaxed in r²SCAN with the hybrid's change in the forces and stress added, as found in a supercell of 80 atoms.", "Its harmonic force constants come from moving each atom by ±0.02 Å, in r²SCAN in a supercell of 160 atoms. HSE06's and PBEsol's are those, plus the method's own difference from r²SCAN in 80 atoms. Each supercell has one k-point, away from Γ, and a cutoff of 420 eV. The dipoles' long-range part has VASP's Born charges in PBEsol, and the electronic permittivity in r²SCAN from our DFT code. It's multiplied by 1.06 in HSE06 and 0.88 in PBEsol, as fitted to their distant force constants.", "Its third- and fourth-order constants were fitted to the forces in small, randomly shaken supercells, in r²SCAN and in PBEsol. HSE06 has no fit of its own. It takes r²SCAN's, with the third order multiplied by 1.03, the ratio of the two methods' cubic forces in one shaken supercell.", "The conductivity is the lattice's alone, with three-phonon, four-phonon and natural isotope scattering, and is a mean over directions unless one is named. Relaxation times were summed over a mesh of 343 wavevectors, except in the three lowest branches, which our own script summed over 6,000 distinct ones that crowd towards Γ. There the three- and four-phonon rates are interpolated, with the three-phonon ones near Γ calculated on meshes two and four times as fine. For longer waves than were calculated, both are taken to fall as the square of the frequency. What the full solution of the Boltzmann equation adds to the relaxation times' result was taken from a mesh of 125 wavevectors, and the tunnelling between branches was added."], "known_error": "This method missed our pass mark against measurements at 300 K. For 11 impurities that give few free carriers, r²SCAN's added thermal resistivity is typically off by a factor of 1.6, either way, where the mark was 1.5. The worst three are off by 2.5 to 3, and the conductivity itself typically by 22%. Of 21 pairs of their samples that differ clearly, 15 are in the right order. A twelfth impurity gave no result. No oxide is in that check. The change in the force constants is cut off beyond the nearest atoms, in every method alike. Against r²SCAN's own forces for a frozen sound wave, on ten dopants, that put the bonds' part of the scattering off by about 10% in the middle of the acoustic band, and by a typical factor of 1.5 (2.7 at worst) at the lowest frequencies tested, either way. Against published calculations of 12 defects, r²SCAN's added resistivity is within 40% for nine. For three shallow dopants it's about two to four times smaller than theirs, which we haven't explained."}, "results": {"r²SCAN": {"mean_conductivity_at_300_K_W_per_m_K": {"pure": 12.9, "1e17 per cm³": 12.9, "1e18 per cm³": 12.9, "1e19 per cm³": 12.7, "1e20 per cm³": 11.3, "1e21 per cm³": 7.02}, "defects_per_cm3_that_lower_it_by": {"a tenth": 7.5e+19, "half": "over 1e21"}, "with_1e20_defects_per_cm3": {"fall_at_300_K_percent": 12, "added_thermal_resistivity_at_300_K_m_K_per_kW": 11, "conductivity_at_300_K_with_part_of_the_scattering_W_per_m_K": {"the change of mass alone": 11.9, "the change of the bonds alone": 11.9}, "other_conductivities_W_per_m_K": {"at 200 K": {"pure": 22.4, "with_defects": 17.9}, "at 400 K": {"pure": 9.29, "with_defects": 8.46}, "at 600 K": {"pure": 6.12, "with_defects": 5.78}, "with boundaries that limit free paths to 20 nm, at 300 K": {"pure": 3.85, "with_defects": 3.51}, "with boundaries that limit free paths to 100 nm, at 300 K": {"pure": 6.41, "with_defects": 5.62}, "with boundaries that limit free paths to 1000 nm, at 300 K": {"pure": 10.1, "with_defects": 8.76}}, "below_which_half_of_the_heat_is_carried_by_relaxation_times_at_300_K": {"frequency_THz": {"pure": 1.6}, "free_path_nm": {"pure": 140}}, "mean_scattering_rates_of_phonons_at_300_K_per_ns": {"0.5 THz": {"by_the_defects": 0.039, "by_their_mass_alone": 0.0083, "by_their_bonds_alone": 0.03, "in_the_pure_crystal": 4.0}, "1 THz": {"by_the_defects": 0.55, "by_their_mass_alone": 0.15, "by_their_bonds_alone": 0.38, "in_the_pure_crystal": 14}, "1.5 THz": {"by_the_defects": 3.0, "by_their_mass_alone": 1.0, "by_their_bonds_alone": 1.7, "in_the_pure_crystal": 30}, "2 THz": {"by_the_defects": 12, "by_their_mass_alone": 5.7, "by_their_bonds_alone": 5.3, "in_the_pure_crystal": 52}, "3 THz": {"by_the_defects": 42, "by_their_mass_alone": 35, "by_their_bonds_alone": 27, "in_the_pure_crystal": 110}, "4 THz": {"by_the_defects": 53, "by_their_mass_alone": 28, "by_their_bonds_alone": 45, "in_the_pure_crystal": 190}}}, "lowest_resonance": "none up to 4.8 THz, below which over 90% of the pure crystal's heat is carried", "the_guest's_neighbours": [{"to": "4 O", "distance_Å": 2.05, "stretching_constant_eV_per_Å2": 10.4}, {"to": "2 O", "distance_Å": 2.61, "stretching_constant_eV_per_Å2": 1.1}], "In's_neighbours_in_the_pure_crystal": [{"to": "6 O", "distance_Å": 2.19, "stretching_constant_eV_per_Å2": 4.3}], "principal_stiffnesses_against_moving_that_atom_alone_eV_per_Å2": {"Au": [12.4, 31.0, 34.2], "In in the pure crystal": [10.5, 19.1, 19.1]}}, "HSE06": {"mean_conductivity_at_300_K_W_per_m_K": {"pure": 12.3, "1e17 per cm³": 12.3, "1e18 per cm³": 12.3, "1e19 per cm³": 12.1, "1e20 per cm³": 11.0, "1e21 per cm³": 7.08}, "defects_per_cm3_that_lower_it_by": {"a tenth": 9.3e+19, "half": "over 1e21"}, "with_1e20_defects_per_cm3": {"fall_at_300_K_percent": 11, "added_thermal_resistivity_at_300_K_m_K_per_kW": 9.7, "conductivity_at_300_K_with_part_of_the_scattering_W_per_m_K": {"the change of mass alone": 11.4, "the change of the bonds alone": 11.5}, "other_conductivities_W_per_m_K": {"at 200 K": {"pure": 21.1, "with_defects": 17.5}, "at 400 K": {"pure": 8.93, "with_defects": 8.25}, "at 600 K": {"pure": 5.99, "with_defects": 5.71}, "with boundaries that limit free paths to 20 nm, at 300 K": {"pure": 3.85, "with_defects": 3.55}, "with boundaries that limit free paths to 100 nm, at 300 K": {"pure": 6.29, "with_defects": 5.62}, "with boundaries that limit free paths to 1000 nm, at 300 K": {"pure": 9.77, "with_defects": 8.64}}, "below_which_half_of_the_heat_is_carried_by_relaxation_times_at_300_K": {"frequency_THz": {"pure": 1.6}, "free_path_nm": {"pure": 130}}, "mean_scattering_rates_of_phonons_at_300_K_per_ns": {"0.5 THz": {"by_the_defects": 0.034, "by_their_mass_alone": 0.0077, "by_their_bonds_alone": 0.026, "in_the_pure_crystal": 4.2}, "1 THz": {"by_the_defects": 0.48, "by_their_mass_alone": 0.14, "by_their_bonds_alone": 0.33, "in_the_pure_crystal": 14}, "1.5 THz": {"by_the_defects": 2.5, "by_their_mass_alone": 0.91, "by_their_bonds_alone": 1.4, "in_the_pure_crystal": 32}, "2 THz": {"by_the_defects": 9.5, "by_their_mass_alone": 5.1, "by_their_bonds_alone": 4.4, "in_the_pure_crystal": 55}, "3 THz": {"by_the_defects": 38, "by_their_mass_alone": 37, "by_their_bonds_alone": 26, "in_the_pure_crystal": 120}, "4 THz": {"by_the_defects": 54, "by_their_mass_alone": 27, "by_their_bonds_alone": 48, "in_the_pure_crystal": 210}}}, "lowest_resonance": "none up to 4.8 THz, below which over 90% of the pure crystal's heat is carried", "the_guest's_neighbours": [{"to": "4 O", "distance_Å": 2.03, "stretching_constant_eV_per_Å2": 11.0}, {"to": "2 O", "distance_Å": 2.6, "stretching_constant_eV_per_Å2": 1.0}], "In's_neighbours_in_the_pure_crystal": [{"to": "6 O", "distance_Å": 2.18, "stretching_constant_eV_per_Å2": 4.2}], "principal_stiffnesses_against_moving_that_atom_alone_eV_per_Å2": {"Au": [13.4, 33.6, 36.5], "In in the pure crystal": [10.6, 19.2, 19.2]}}, "PBEsol": {"mean_conductivity_at_300_K_W_per_m_K": {"pure": 12.2, "1e17 per cm³": 12.2, "1e18 per cm³": 12.2, "1e19 per cm³": 12.0, "1e20 per cm³": 10.7, "1e21 per cm³": 6.73}, "defects_per_cm3_that_lower_it_by": {"a tenth": 7.9e+19, "half": "over 1e21"}, "with_1e20_defects_per_cm3": {"fall_at_300_K_percent": 12, "added_thermal_resistivity_at_300_K_m_K_per_kW": 11, "conductivity_at_300_K_with_part_of_the_scattering_W_per_m_K": {"the change of mass alone": 11.3, "the change of the bonds alone": 11.3}, "other_conductivities_W_per_m_K": {"at 200 K": {"pure": 21.1, "with_defects": 17.0}, "at 400 K": {"pure": 8.81, "with_defects": 8.05}, "at 600 K": {"pure": 5.85, "with_defects": 5.53}, "with boundaries that limit free paths to 20 nm, at 300 K": {"pure": 3.67, "with_defects": 3.35}, "with boundaries that limit free paths to 100 nm, at 300 K": {"pure": 6.1, "with_defects": 5.37}, "with boundaries that limit free paths to 1000 nm, at 300 K": {"pure": 9.62, "with_defects": 8.35}}, "below_which_half_of_the_heat_is_carried_by_relaxation_times_at_300_K": {"frequency_THz": {"pure": 1.5}, "free_path_nm": {"pure": 130}}, "mean_scattering_rates_of_phonons_at_300_K_per_ns": {"0.5 THz": {"by_the_defects": 0.042, "by_their_mass_alone": 0.009, "by_their_bonds_alone": 0.033, "in_the_pure_crystal": 4.2}, "1 THz": {"by_the_defects": 0.61, "by_their_mass_alone": 0.16, "by_their_bonds_alone": 0.42, "in_the_pure_crystal": 14}, "1.5 THz": {"by_the_defects": 3.3, "by_their_mass_alone": 1.2, "by_their_bonds_alone": 1.8, "in_the_pure_crystal": 31}, "2 THz": {"by_the_defects": 14, "by_their_mass_alone": 7.2, "by_their_bonds_alone": 5.8, "in_the_pure_crystal": 56}, "3 THz": {"by_the_defects": 42, "by_their_mass_alone": 30, "by_their_bonds_alone": 30, "in_the_pure_crystal": 120}, "4 THz": {"by_the_defects": 53, "by_their_mass_alone": 27, "by_their_bonds_alone": 45, "in_the_pure_crystal": 190}}}, "lowest_resonance": "none up to 4.6 THz, below which over 90% of the pure crystal's heat is carried", "the_guest's_neighbours": [{"to": "4 O", "distance_Å": 2.04, "stretching_constant_eV_per_Å2": 10.4}, {"to": "2 O", "distance_Å": 2.58, "stretching_constant_eV_per_Å2": 1.0}], "In's_neighbours_in_the_pure_crystal": [{"to": "6 O", "distance_Å": 2.19, "stretching_constant_eV_per_Å2": 4.2}], "principal_stiffnesses_against_moving_that_atom_alone_eV_per_Å2": {"Au": [11.9, 30.8, 34.3], "In in the pure crystal": [9.8, 18.2, 18.2]}}}, "agreement": "At 300 K, 1e20 of these defects per cm³ lower the mean conductivity by 12% in r²SCAN, 11% in HSE06 and 12% in PBEsol. So the methods agree closely on the added resistivity, whose largest value is 1.16 times the smallest. Beside that of the In that it replaces, the guest's mean stiffness is 59% higher in r²SCAN, 70% higher in HSE06 and 67% higher in PBEsol. In every method the changes of mass and of the bonds scatter about equally. None of them has a resonance in the range that was searched.", "structure": {"host": {"cell_in_Å": {"r²SCAN": {"a": 10.176}, "HSE06": {"a": 10.151}, "PBEsol": {"a": 10.17}}, "sites_in_r²SCAN": [["In", "8a", 0.0, 0.0, 0.0], ["In", "24d", 0.2838, 0.0, 0.25], ["O", "48e", 0.0954, 0.1402, 0.6321]], "starting_structure": "a measured one from the Crystallography Open Database"}, "the_guest's_place_in_r²SCAN_as_fractions_of_the_cell": [0.0, 0.0, 0.0], "nearby_atoms_in_r²SCAN_in_Å_from_the_guest_with_x_along_a_and_y_in_the_plane_of_a_and_b": [["Au", 0.0, 0.0, 0.0], ["O", -1.31, 0.92, -1.28], ["O", -1.36, -1.22, 0.94], ["O", 1.31, -0.92, 1.28], ["O", 1.36, 1.22, -0.94], ["O", 1.24, -1.69, -1.55], ["O", -1.24, 1.69, 1.55], ["In", 0.02, -2.51, 2.2], ["In", -0.02, 2.51, -2.2], ["In", 2.21, -0.1, -2.58], ["In", -2.21, 0.1, 2.58], ["In", -2.58, 2.23, 0.05], ["In", 2.58, -2.23, -0.05]]}, "notes": {"on all the methods": ["These values are for this defect alone, spread at random, with no clusters or precipitates. The higher concentrations may be far more than the crystal can dissolve.", "Spin–orbit coupling is left out.", "In r²SCAN, the added resistivity at 1e20 per cm³ changes by 3.1% without the finest mesh of wavevectors, by relaxation times, and by 0.5% if the second neighbours' own force constants come from the strain alone.", "The pure crystal's own force constants and scattering rates were calculated once beforehand, in 3,267 core-hours, which the runs below leave out."]}, "run_times": ["r²SCAN relaxation in VASP (80 atoms): 750 s on 16 vCPUs (AMD EPYC).", "r²SCAN force constants in VASP, 3 runs (80 atoms): 2,033 to 2,191 s each on 16 vCPUs (AMD EPYC).", "the change in the force constants, and the supercell's stability, 4 runs: 2 s each on 4 vCPUs (AMD EPYC, Intel Xeon).", "r²SCAN relaxation in VASP (160 atoms): 2,217 s on 32 vCPUs (AMD EPYC).", "r²SCAN force constants in VASP, 7 runs (160 atoms): 1,970 to 5,288 s each on 32 vCPUs (AMD EPYC, Intel Xeon).", "the T-matrix, and the Boltzmann equation in phono3py, 3 runs: 285 to 326 s each on 16 vCPUs (AMD EPYC, Intel Xeon).", "the scattering's phase shifts, for any resonances, 3 runs: 87 to 105 s each on 16 vCPUs (Intel Xeon).", "HSE06 relaxation in VASP (80 atoms): 1,383 s on 32 vCPUs (AMD EPYC).", "HSE06 force constants in VASP, 7 runs (80 atoms): 1,804 to 2,377 s each on 32 vCPUs (AMD EPYC, Intel Xeon).", "PBEsol relaxation in VASP (80 atoms): 218 s on 16 vCPUs (AMD EPYC).", "PBEsol force constants in VASP (80 atoms): 2,563 s on 16 vCPUs (AMD EPYC)."]}